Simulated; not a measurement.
{"formula": "SrNiZn11", "space_group": "C2/m", "property": "optical response and colour of a metal", "method": {"name": "r²SCAN", "program": "dft", "known_error": "In our tests on 21 metals, its reflectance near 633 nm missed the measured one by 4 percentage points in the median, but by 19 to 28 in copper, TiN and AuAl₂, and in an earlier test by 38 in VN."}, "notes": ["The spectrum is that of independent particles, without local fields or spin–orbit coupling. The free electrons' damping isn't calculated, but taken as 0.1 eV. The transitions between bands are smeared by 0.1 eV, and their lifetimes, which would smooth peaks and dips, are left out.", "A reflectance is a flat surface's at normal incidence, and the colour is that of its mirror reflection in daylight. They and ε are means over polarisations. The film is free-standing and has that mean ε, and the sunlight is AM1.5G. The sphere is far smaller than the wavelength, and a value for a range is a mean over photon energy.", "The lowest plasmon is taken as the first energy at which ε₁ rises through zero with an ε₂ under 2, or under 5 if that zero is sharp. The strongest peak of energy loss can lie far higher. Over 8 eV ε₁ often grazes zero, so the plasmon can be many eV wide, and another zero could have counted. Its energy hasn't been tested against measurement."], "values": {"unscreened_plasma_energy_of_free_electrons_eV": 5.32, "least_unscreened_plasma_energy_over_polarisations_eV": 4.72, "polarisation_of_plasmon_and_onset": "in the direction in which the crystal conducts best", "lowest_plasmon_eV": 11.93, "interband_onset_eV": null, "reflectance_percent": {"450 nm": 68, "550 nm": 68, "633 nm": 65, "650 nm": 65}, "permittivity_at_633_nm": {"ε1": -8.8, "ε2": 26}, "interband_ε2": {"0.5 eV": 139, "0.75 eV": 70, "1 eV": 42, "1.25 eV": 32, "1.5 eV": 25, "2 eV": 26, "3 eV": 14, "5 eV": 4.6}, "plasmonic_quality_−ε1/ε2_at_633_nm": 0.34, "colour_CIELAB": {"L*": 86, "a*": -1, "b*": -1, "C*": 2}, "sunlight_absorbed_by_an_opaque_piece_percent": 27, "daylight_through_a_10_nm_film_percent": 16, "width_of_hyperbolic_range_eV": 0.0, "absorption_of_a_small_sphere_in_water_um2_per_um3": {"400 to 700 nm": 11, "700 to 1350 nm": 3.5}, "mean_interband_ε2_from_800_to_2500_nm": 54}, "structure": {"cell": {"a": 4.999, "b": 12.623, "c": 6.81, "beta": 111.09}, "sites": [["Sr", "2a", 0, 0, 0], ["Ni", "2d", 0, 0.5, 0.5], ["Zn", "2c", 0, 0, 0.5], ["Zn", "4e", 0.25, 0.25, 0], ["Zn", "8j", 0.1089, 0.3876, 0.2337], ["Zn", "8j", 0.1937, 0.1739, 0.3612]], "relaxed_in": "r²SCAN", "starting_structure": "a calculated one from the Alexandria database"}, "ground_state": {"method": "r²SCAN", "program": "dft", "energy_above_hull_meV_per_atom": 67, "magnetic_order": "none"}, "notes_on_the_results": {"notes": ["The free electrons' plasma energy is 5.32 eV (6.1 at 9° from a, 5.0 nearly perpendicular to the ab plane and 4.7 along b). The plasmon is given for light polarised in the direction in which the crystal conducts best. With the transitions between bands, the lowest plasmon lies at 11.93 eV, where that polarisation's ε₁ rises through zero and ε₂, with the free electrons' part, is 0.82.", "For light polarised in the direction in which the crystal conducts best, the ε₂ of the transitions between bands is already over 1 at 0.3 eV, the lowest energy that is looked at, so no onset is given. A clear window, in which it stays under 1 just above the plasmon, is looked for only where the plasmon lies under 5 eV.", "At 633 nm, depending on the polarisation, the reflectance runs from 63 to 69%, a contrast of 6 points.", "The absorption of a small sphere of it in water has no strong, clear peak between 0.5 and 5 eV, but rises to 102 μm² per μm³ by 5 eV. The sphere's plasmon needs ε₁ near −3.5 and a small ε₂."]}, "run_times": {"this_property": ["r²SCAN single point with independent-particle optics (13 atoms, 375 k-points, 154 bands, k·p interpolation between the k-points): 2.2 min on 16 vCPUs (Intel Xeon)."]}}